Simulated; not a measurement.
{"conductor": "Ta (bcc)", "boundary": "Σ11 (441)/(-2-25)[1-10] asymmetric tilt boundary", "disorientation_deg": 50.5, "series": ["The resistance of grain boundaries in Ta (bcc): the misorientation of the (113) twin, on other planes through [1-10]", "The resistance of the Σ11 (441)/(-2-25)[1-10] asymmetric tilt boundary in cubic conductors"], "method": "Landauer transmission at zero bias between two semi-infinite perfect crystals, from plane-wave PAW DFT in our DFT code, in r²SCAN, PBEsol, LAK (the meta-GGA of Lebeda, Aschebrock and Kümmel) and PBEsol+SOC (with spin–orbit coupling), all on one structure. The junction's potential comes from a slab of 339 atoms, with about 15 Å or more of each crystal, k-points that span 38 Å or more, a Gaussian smearing of 0.1 eV and no search for lower electronic states. Each crystal's potential comes from a bulk run of its own. The plane waves fade out smoothly around 330 eV in r²SCAN, 300 eV in PBEsol, 570 eV in LAK and 300 eV in PBEsol+SOC. The conductance per area, G, is averaged over the electrons' energies at 300 K, with the atoms at rest, and is summed over 113 inequivalent k-points in r²SCAN, which the program refined. With G₁ and G₂ the perfect crystals' ballistic conductances, the specific resistance is 1/G − (1/G₁ + 1/G₂)/2, a formula that takes the arriving electrons' directions to be randomised. 1 fΩ m² is 10⁻¹⁵ Ω m². In r²SCAN, PBEsol, LAK and PBEsol+SOC we left out the program's second self-consistent run, at 300 K and on refined k-points.", "structure_found_by": "The clean boundary is flat, ordered and at 0 K. 4,401 trials on interatomic potentials, ranked by the learned potential PET-MAD, proposed its forms. r²SCAN relaxed the best in a periodic bicrystal, whose boundaries are about 13 Å apart, and this is the lowest that ended soundly, or the simplest that ties with it. It was then set between two perfect crystals at r²SCAN's lattice, which were held at the offset of that bicrystal's grains, and r²SCAN relaxed the 19 Å between them again, in a slab with about 7 Å or more of each.", "tests": "On 15 ordered grain boundaries in 11 conductors, 25 Å of each crystal in the slab changed the resistance by at most 0.5%. Relaxing a region about 10 Å thicker around each of those boundaries changed its resistance by at most 2%. As a second code, SIESTA with TBtrans repeated 200 of our smaller ordered boundaries in PBEsol, on the same structures and by the same formula. Of those, 95 had a guest, and 183 were drawn at random. It gave no result on 2 more. Our DFT code's whole resistance differed from SIESTA's by a median 1.3%, and by at most 20%.", "lab_check": "This method missed its lab check. As a share of what measured polycrystals show for each boundary crossed, which is itself uncertain by up to twofold, the median resistance of clean coincidence boundaries was about 90% in Al, 20% in Cu and 20% in Ni. Against less certain measurements it was about 50% in Au and 80% in Mo. Aluminium's coherent twin resisted 9 times as much as in its one measurement, in each of two programs. Earlier studies by this method missed too, as real boundaries in bulk metals resisted more than the calculated ones.", "doubts": ["Some of these results are doubtful; see the notes after them."], "results": {"r²SCAN": {"specific_resistance_fOhm_m2": 0.918, "conductance_per_fOhm_m2": 0.6674, "perfect_crystal's_ballistic_conductance_per_fOhm_m2": {"lower grain": 1.71, "upper grain": 1.74}, "percent_of_channels_reflected": {"lower grain": 61.1, "upper grain": 61.5}, "percent_that_must_reflect_for_want_of_a_channel_at_the_same_wavevector_of_this_cell": {"lower grain": 3.0, "upper grain": 4.0}, "program's_estimate_of_the_k_sum's_error_in_the_conductance_percent": 0.6}, "PBEsol": {"specific_resistance_fOhm_m2": 0.85, "conductance_per_fOhm_m2": 0.7066, "perfect_crystal's_ballistic_conductance_per_fOhm_m2": {"lower grain": 1.76, "upper grain": 1.78}, "percent_of_channels_reflected": {"lower grain": 59.9, "upper grain": 60.3}, "percent_that_must_reflect_for_want_of_a_channel_at_the_same_wavevector_of_this_cell": {"lower grain": 3.0, "upper grain": 4.0}, "program's_estimate_of_the_k_sum's_error_in_the_conductance_percent": 0.4}, "LAK": {"specific_resistance_fOhm_m2": 1.02, "conductance_per_fOhm_m2": 0.6147, "perfect_crystal's_ballistic_conductance_per_fOhm_m2": {"lower grain": 1.63, "upper grain": 1.65}, "percent_of_channels_reflected": {"lower grain": 62.3, "upper grain": 62.7}, "percent_that_must_reflect_for_want_of_a_channel_at_the_same_wavevector_of_this_cell": {"lower grain": 3.0, "upper grain": 4.0}, "program's_estimate_of_the_k_sum's_error_in_the_conductance_percent": 0.4}, "PBEsol+SOC": {"specific_resistance_fOhm_m2": 0.862, "conductance_per_fOhm_m2": 0.6994, "perfect_crystal's_ballistic_conductance_per_fOhm_m2": {"lower grain": 1.75, "upper grain": 1.77}, "percent_of_channels_reflected": {"lower grain": 60.1, "upper grain": 60.5}, "percent_that_must_reflect_for_want_of_a_channel_at_the_same_wavevector_of_this_cell": {"lower grain": 3.0, "upper grain": 4.0}, "program's_estimate_of_the_k_sum's_error_in_the_conductance_percent": 0.5}}, "range_across_methods_as_percent_of_their_mean": 18.3, "resistivity_that_one_such_boundary_across_a_line_every_10_nm_would_add_uOhm_cm": {"r²SCAN": 9.18, "PBEsol": 8.5, "LAK": 10.2, "PBEsol+SOC": 8.62}, "copper_calculated_likewise": {"boundary": "Σ5 (210)[001] symmetric tilt boundary", "specific_resistance_fOhm_m2": {"r²SCAN": 0.142, "PBEsol": 0.14, "LAK": 0.146}, "this_boundary's_over_that": {"r²SCAN": 6.5, "PBEsol": 6.1, "LAK": 7.0}}, "the_boundary": {"about": "In r²SCAN, for the clean boundary in the periodic bicrystal. A bond joins atoms within 3.99 Å. An atom is disturbed if its neighbours lie, as a root mean square, over a tenth of the shortest bond from their places in either grain. The grains are distorted even in their middles, so the bicrystal's two boundaries interact. ", "lattice_constants_A": [3.305, 3.305, 3.305], "energy_J_m2": 1.458, "excess_volume_A3_per_A2": 0.15, "repeat's_area_A2": 125.5, "the_boundary's_plane_is": "no mirror or glide plane", "disturbed_atoms_per_nm2": 30.3, "net_bonds_missing_per_nm2": 1.6, "shortest_distances_A": {"bicrystal": {"Ta–Ta": 2.63}, "bulk": {"Ta–Ta": 2.86}}}, "its_electrons": {"method": "r²SCAN", "percent_reflected_at_0.15_eV_below_the_Fermi_level_at_it_and_0.15_eV_above": [62, 61, 61], "least_and_most_Bader_charge_e": {"between_the_crystals": {"Ta": [-0.34, 0.3]}, "in_the_lower_crystal": {"Ta": -0.01}}}, "structure": {"repeat_in_the_plane_A": [[9.3474, 0.0, 0.0], [-2.3369, 13.4242, 0.0]], "lower_crystal": {"fills_the_heights_below_A": 4.268, "vectors_A": [[-4.6737, 0.0, 0.0], [-2.3369, -13.4242, 0.0], [-2.3369, -1.6272, 0.2876]], "atoms_A": [["Ta", 7.011, 7.526, 7.0]]}, "atoms_between_A": [["Ta", 2.34, 8.747, 4.416], ["Ta", 7.007, 8.75, 4.415], ["Ta", -0.001, 7.132, 4.712], ["Ta", 4.673, 7.134, 4.713], ["Ta", 7.008, 5.502, 4.985], ["Ta", 2.337, 5.498, 4.984], ["Ta", 4.679, 3.884, 5.301], ["Ta", -0.007, 3.88, 5.283], ["Ta", 2.341, 2.244, 5.554], ["Ta", 7.006, 2.239, 5.562], ["Ta", -0.014, 0.617, 5.843], ["Ta", 4.687, 0.615, 5.848], ["Ta", 4.67, 12.399, 6.132], ["Ta", 0.001, 12.403, 6.106], ["Ta", 2.336, 10.767, 6.427], ["Ta", 7.008, 10.769, 6.426], ["Ta", -0.001, 9.151, 6.735], ["Ta", 4.671, 9.149, 6.726], ["Ta", 7.007, 7.523, 7.016], ["Ta", 2.337, 7.519, 7.017], ["Ta", -0.004, 5.938, 7.311], ["Ta", 4.675, 5.928, 7.344], ["Ta", 2.34, 4.314, 7.588], ["Ta", 7.004, 4.315, 7.588], ["Ta", -0.011, 2.69, 7.8], ["Ta", 4.68, 2.704, 7.829], ["Ta", 2.338, 1.047, 8.105], ["Ta", 7.002, 1.005, 8.17], ["Ta", 2.327, 12.808, 8.365], ["Ta", 7.015, 12.799, 8.359], ["Ta", 0.0, 11.201, 8.715], ["Ta", 4.668, 11.193, 8.72], ["Ta", 2.355, 9.481, 9.04], ["Ta", 6.988, 9.482, 9.036], ["Ta", -0.001, 7.956, 9.344], ["Ta", 4.668, 7.898, 9.365], ["Ta", 2.327, 6.357, 9.741], ["Ta", 7.017, 6.38, 9.74], ["Ta", -0.007, 4.72, 9.78], ["Ta", 4.679, 4.792, 9.891], ["Ta", -0.075, 1.451, 10.185], ["Ta", 2.345, 3.151, 10.213], ["Ta", 4.729, 1.481, 10.217], ["Ta", 6.997, 3.181, 10.241], ["Ta", 2.331, 0.015, 10.725], ["Ta", 2.218, 11.549, 10.808], ["Ta", 7.123, 11.548, 10.808], ["Ta", 4.666, 12.957, 11.07], ["Ta", 4.673, 9.836, 11.24], ["Ta", 0.001, 9.923, 11.307], ["Ta", 0.002, 6.598, 11.726], ["Ta", 4.667, 6.671, 12.017], ["Ta", 2.253, 8.39, 12.114], ["Ta", 7.096, 8.394, 12.118], ["Ta", 0.019, 3.387, 12.122], ["Ta", 4.65, 3.421, 12.162], ["Ta", -0.014, 0.355, 12.569], ["Ta", 4.677, 0.351, 12.579], ["Ta", 2.308, 5.25, 12.601], ["Ta", 7.033, 5.277, 12.61], ["Ta", 7.008, 2.474, 13.228], ["Ta", 2.334, 2.389, 13.261], ["Ta", 3.141, 10.953, 13.247], ["Ta", 6.201, 10.957, 13.248], ["Ta", -0.005, 13.028, 13.673], ["Ta", -0.007, 10.349, 13.993], ["Ta", 4.671, 8.545, 14.026], ["Ta", 4.668, 13.243, 14.04], ["Ta", -0.005, 7.618, 14.163], ["Ta", 4.665, 4.82, 14.408], ["Ta", -0.001, 4.77, 14.42], ["Ta", -0.005, 1.907, 14.847], ["Ta", 4.671, 1.904, 14.854], ["Ta", 7.123, 12.46, 15.307], ["Ta", 2.216, 12.455, 15.309], ["Ta", 2.477, 6.689, 15.32], ["Ta", 6.87, 6.698, 15.338], ["Ta", 2.312, 9.473, 15.401], ["Ta", 7.026, 9.474, 15.405], ["Ta", 2.33, 3.9, 15.84], ["Ta", 7.014, 3.939, 15.846], ["Ta", 4.671, 11.249, 16.082], ["Ta", 2.333, 1.046, 16.302], ["Ta", 7.005, 1.104, 16.366], ["Ta", -0.005, 11.483, 16.633], ["Ta", -0.003, 8.675, 16.77], ["Ta", 4.668, 8.626, 16.86], ["Ta", -0.001, 5.89, 16.933], ["Ta", 4.668, 5.885, 17.02], ["Ta", 0.012, 3.11, 17.342], ["Ta", 4.656, 3.102, 17.349], ["Ta", 0.019, 0.245, 17.751], ["Ta", 4.646, 0.244, 17.751], ["Ta", 2.359, 10.747, 17.976], ["Ta", 6.979, 10.752, 17.98], ["Ta", 2.308, 7.877, 18.165], ["Ta", 7.031, 7.88, 18.169], ["Ta", 7.004, 5.078, 18.453], ["Ta", 2.336, 5.081, 18.458], ["Ta", 7.004, 2.255, 18.823], ["Ta", 2.334, 2.284, 18.841], ["Ta", 4.671, 12.763, 19.062], ["Ta", -0.004, 12.819, 19.155], ["Ta", 4.669, 9.935, 19.39], ["Ta", -0.004, 9.93, 19.403], ["Ta", -0.003, 7.086, 19.61], ["Ta", 4.668, 7.108, 19.636], ["Ta", -0.004, 4.279, 19.916], ["Ta", 4.668, 4.271, 19.936], ["Ta", 4.673, 1.422, 20.266], ["Ta", -0.008, 1.431, 20.259], ["Ta", 2.342, 11.985, 20.539], ["Ta", 6.999, 11.987, 20.541], ["Ta", 2.337, 9.127, 20.802], ["Ta", 7.002, 9.127, 20.801], ["Ta", 2.331, 6.286, 21.075], ["Ta", 7.008, 6.278, 21.062], ["Ta", 2.33, 3.451, 21.398], ["Ta", 7.008, 3.437, 21.384], ["Ta", 2.332, 0.585, 21.697], ["Ta", 7.009, 0.572, 21.675], ["Ta", -0.003, 11.157, 21.976], ["Ta", 4.67, 11.163, 21.958], ["Ta", -0.004, 8.324, 22.232], ["Ta", 4.671, 8.318, 22.255], ["Ta", -0.007, 5.48, 22.523], ["Ta", 4.673, 5.477, 22.527], ["Ta", -0.006, 2.635, 22.835], ["Ta", 4.673, 2.636, 22.833], ["Ta", 7.003, 13.208, 23.129], ["Ta", 2.339, 13.207, 23.127]], "upper_crystal": {"fills_the_heights_above_A": 23.259, "vectors_A": [[4.6737, 0.0, 0.0], [-2.3369, 13.4242, 0.0], [0.0, -2.8476, 0.2876]], "atoms_A": [["Ta", 2.334, 14.826, 20.239]]}}, "notes_on_the_results": {"doubts": ["The bicrystal in which it was searched was distorted even in its grains' middles, so thicker grains may have another form."]}, "run_times": ["r²SCAN relaxation between two leads, in our DFT code (227 atoms): 1,459 s on 32 vCPUs (AMD EPYC 9755).", "r²SCAN transmission in our DFT code (339 atoms): 832 s on one H100.", "PBEsol transmission in our DFT code (339 atoms): 868 s on one H100.", "LAK transmission in our DFT code (339 atoms): 3,002 s on one H100.", "PBEsol+SOC transmission in our DFT code (339 atoms): 5,806 s on one H100."]}